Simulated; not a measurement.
{"molecule": "SiMe(NEt2)", "what": "The cross section and rate for the ionisation of (diethylamido)(methyl)silicon by electrons, with its polarisability, in the gas", "formula": "C5H13NSi", "ligands": {"Me": "methyl", "NEt2": "diethylamido"}, "about": "Each species is calculated as one molecule in vacuum, in its lowest form found. Molecules are chosen to fill series, and some have never been made.", "series": ["The ions of MMe(NEt2), in the gas", "The ions of Si(NEt2)X, in the gas", "The ions of SiMeX, in the gas", "The ions of SiMeₙ(NEt2), in the gas", "The ions of SiMe₂₋ₙ(NEt2)ₙ, in the gas"], "method": {"structure": "The lowest form found of the neutral, a singlet, from starts that the learned potential OrbMol-v2 proposed. It was relaxed in ωB97X-D3(BJ), in PySCF.", "cross_section": "The binary-encounter-Bethe (BEB) model of Kim and Rudd (Phys. Rev. A 50, 3954), a formula with no fitted constant, on the binding and kinetic energies of Hartree–Fock orbitals from PySCF 2.15.1. Those are in def2-TZVP. The level with the largest share (96%) of the orbital that ωB97X-D3(BJ)'s ion lacks is moved to ωB97M-V's vertical ionisation energy, as is any that lies above that, and the others keep Hartree–Fock's energies, which are often too deep. The rates depend strongly on those levels, so they're rougher than the peak. It's the total over all the ions that a collision gives, but leaves out excitation followed by autoionisation. Orbitals of like energies are listed together. Atoms beyond Ne have that basis uncontracted, and SBKJC core potentials, after Huo and Kim (Chem. Phys. Lett. 319, 576). Ionisation from those cores is left out.", "on_G₀W₀'s_levels": "The same sum, on ωB97X-D3(BJ)'s orbitals in that basis, with their binding energies from PySCF's G₀W₀ (density-fitted, by analytic continuation), and with no level moved. Each estimates a band of the photoelectron spectrum, without spin–orbit coupling, though beyond about 20 eV a real band often breaks up into satellites. Levels that DFT puts deeper than 40 eV only keep DFT's energies, and are marked so. A level's make-up is Löwdin's, in the free atoms' orbitals.", "dipole_and_polarisability": "ωB97M-V without its VV10 term, in PySCF, with all electrons in x2c-TZVPPall and diffuse functions. The polarisability is the electronic part alone, from the dipole in small static fields."}, "checks_against_measurements": ["On 13 measured peak cross sections of main-group molecules (etchants, CO2 and halides of Si, Ga, Ge and Sn), BEB on Hartree–Fock's levels is off by a mean of 1.54 Å² (20.6%), and it misses the limits that were set beforehand (20% in values, 50% in their differences, and 85% of those with the right sign). Its mean signed error is -9.8%, and its largest is 3.71 Å². Its differences between related molecules are 38% off, and 10 of the 11 that are clearly not zero have the right sign. On those 13, BEB on G₀W₀'s levels is off by 22.7%, and misses the limits too. On 7 more (alcohols, oxides of nitrogen and C2H2), which are too few to judge, the two are off by 12.5% and 20.6%, or 16.1% and 19.5% with a rough value for SiMe4.", "The rates, and the cross sections away from the peak, aren't checked.", "On 240 measured photoelectron bands up to 20 eV, of 50 small closed-shell molecules with no metal (matched in order), G₀W₀ is off by a mean of 0.24 eV (1.6%) and at most 1.0 eV, which passes the limit of 3% that was set beforehand. On 58 measured first bands of closed shells, many with heavy atoms, G₀W₀ is off by a mean of 0.15 eV (1.3%) and at most 0.5 eV, which passes the limit of 3% that was set beforehand. Radicals' aren't checked.", "On 16 measured polarisabilities (of hydrides, halides, three metallocenes and OsO4), ωB97M-V is off by a mean of 0.31 Å³ (3.6%), which passes the limit of 6% that was set beforehand, as do its trends. It had no case like this one, so this counts as unchecked."], "vertical_ionisation_energy_eV": {"ωB97M-V": 7.9, "PBE0-D3(BJ)": 7.69, "r²SCAN-D4": 7.58, "B2GP-PLYP-D3(BJ)": 7.75, "CCSD(T)": 7.9}, "Hartree–Fock_orbitals_[binding_eV,kinetic_eV,electrons]": [[8.2, 17.5, 2, "moved to the ionisation energy"], [10.0, 40.2, 2], [12.3, 34.1, 2], [13.2, 32.0, 2], [13.5, 28.5, 2], [14.1, 30.7, 4], [14.8, 26.2, 6], [15.4, 32.2, 2], [16.0, 27.4, 2], [16.3, 25.2, 2], [17.5, 28.6, 2], [18.7, 27.5, 2], [21.8, 35.4, 2], [23.4, 35.1, 2], [25.3, 32.0, 2], [26.5, 37.6, 2], [28.0, 36.3, 2], [32.8, 45.2, 2], [305.6, 435.9, 10], [423.1, 601.9, 2]], "BEB_cross_section_Å²": {"8 eV": 0.0324, "10 eV": 0.701, "12 eV": 1.53, "15 eV": 3.12, "20 eV": 7.31, "30 eV": 13.4, "50 eV": 18.3, "70 eV": 19.2, "100 eV": 18.5, "200 eV": 14.4, "500 eV": 8.36, "1000 eV": 5.04}, "its_peak": {"eV": 71, "Å²": 19.2}, "BEB_rate_coefficient_for_Maxwellian_electrons_m³_per_s": {"kT = 2 eV": {"value": 8.6e-16, "with_the_methods'_highest_and_lowest_ionisation_energies": [8.6e-16, 1e-15]}, "kT = 3 eV": {"value": 5.2e-15, "with_the_methods'_highest_and_lowest_ionisation_energies": [5.2e-15, 5.9e-15]}, "kT = 5 eV": {"value": 2.9e-14, "with_the_methods'_highest_and_lowest_ionisation_energies": [2.9e-14, 3.1e-14]}, "kT = 10 eV": {"value": 1.4e-13, "with_the_methods'_highest_and_lowest_ionisation_energies": [1.4e-13, 1.4e-13]}}, "on_G₀W₀'s_levels": {"G₀W₀_levels_[binding_eV,kinetic_eV,electrons,make-up]": [[8.1, 19.2, 2, "47% Si 3p, 30% Si 3s"], [9.2, 40.6, 2, "62% N 2p"], [11.4, 35.2, 2, "44% C 2p, 22% H 1s"], [12.5, 32.3, 2, "48% C 2p, 43% H 1s"], [12.7, 29.4, 2, "54% C 2p, 34% H 1s"], [13.3, 31.3, 4, "62% C 2p, 32% H 1s"], [13.9, 26.8, 6, "59% C 2p, 33% H 1s"], [14.3, 32.7, 2, "60% C 2p"], [15.0, 28.0, 2, "64% C 2p, 25% H 1s"], [15.2, 25.0, 2, "53% C 2p, 22% H 1s"], [16.2, 29.2, 2, "55% C 2p, 21% N 2p"], [17.1, 28.0, 2, "46% C 2p, 21% N 2p"], [19.5, 36.0, 2, "28% H 1s, 25% C 2s"], [21.0, 36.0, 2, "36% C 2s, 31% H 1s"], [22.1, 32.6, 2, "50% C 2s, 36% H 1s"], [23.2, 38.4, 2, "43% C 2s, 26% H 1s"], [24.5, 37.3, 2, "58% C 2s, 25% H 1s"], [27.8, 45.7, 2, "42% N 2s, 27% C 2s"], [279.6, 435.5, 10, "99% C 1s", "DFT's"], [392.1, 601.4, 2, "100% N 1s", "DFT's"]], "BEB_cross_section_Å²": {"10 eV": 0.691, "12 eV": 1.58, "15 eV": 3.73, "20 eV": 8.58, "30 eV": 15.4, "50 eV": 20.5, "70 eV": 21.3, "100 eV": 20.4, "200 eV": 15.8, "500 eV": 9.1, "1000 eV": 5.47}, "its_peak": {"eV": 69, "Å²": 21.3}, "BEB_rate_coefficient_for_Maxwellian_electrons_m³_per_s": {"kT = 2 eV": 8.9e-16, "kT = 3 eV": 5.8e-15, "kT = 5 eV": 3.3e-14, "kT = 10 eV": 1.6e-13}, "agreement": "Its first level, at 8.09 eV, is 2% above ωB97M-V's vertical ionisation energy. Its peak is 11% above that on Hartree–Fock's levels, and its rate at kT = 3 eV is 11% above theirs."}, "in_ωB97M-V": {"dipole_moment_D": 2.09, "mean_polarisability_Å³": 15.8}, "atoms_in_ωB97X-D3(BJ)_Å": "Si 0.000 0.000 0.000; C -1.555 1.099 0.077; H -1.539 1.818 0.914; H -2.467 0.485 0.184; H -1.652 1.671 -0.859; C -0.371 0.694 3.612; C -0.884 -0.410 2.689; N 0.024 -0.678 1.573; C 1.100 -1.623 1.892; C 0.645 -3.080 1.893; H -1.058 0.848 4.460; H -0.278 1.644 3.065; H 0.621 0.444 4.022; H -1.034 -1.339 3.265; H -1.871 -0.135 2.294; H 1.543 -1.358 2.869; H 1.897 -1.492 1.142; H 0.275 -3.362 0.896; H -0.164 -3.257 2.619; H 1.481 -3.748 2.155", "run_times": ["ωB97X-D3(BJ) relaxations of a neutral species, with its vibrations, and its single points in four functionals and with spin–orbit coupling, and its ions at that structure, its Hartree–Fock orbitals and its dipole in small fields, in PySCF (20 atoms): 666 s on 8 vCPUs (Intel Xeon).", "ωB97X-D3(BJ) single points of a neutral and its cation, with the neutral's Hartree–Fock orbitals and G0W0 levels, in PySCF (20 atoms): 141 s on 8 vCPUs (AMD EPYC)."]}